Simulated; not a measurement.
{"material": "amorphous SiO₂/largely crystalline HfO₂ with an oxide layer of 50% Gd and 50% P", "family": "dipole layers between amorphous silica and largely crystalline hafnia", "design": {"dopant": "P", "codopant": "Gd", "share": 50}, "added_cations_1e14_per_cm2": {"Gd": 3.63, "P": 3.63}, "method": "Learned potentials made this structure. NEP89 quenched the two films, and PET-MAD relaxed them, and then, with every mass set to 25 u, melted the middle of the stack at 5000 K, held it at 3200 K for 4.5 ps, cooled it to 1400 K in 9 ps and then to 100 K, and relaxed it. r²SCAN in VASP at 420 eV (PAW, Γ point, dipole correction) then relaxed it for up to 12 steps, towards 0.12 eV/Å. Atoms tagged 0 stayed where the potentials put them, and those tagged 2 moved as one body. A threshold shift is the vacuum step of a blank, which is the same stack with a layer of HfO₂, less this stack's. The learned potential is poor for open 4f shells, so it melted Y in place of Gd, and only the DFT relaxation tells the two apart. There Gd is trivalent, with its 4f electrons held in the core, so their levels are left out of the gap. In trials with P alone, no chain of bonds joined the silica to the hafnia in 3 of 16 cells. The shift of such a cell is that of two separate faces with the oxide between them, and not of a bonded gate stack. Our DFT code has no PAW file of Eu, Gd or Yb with 4f in the core, so VASP calculated these cells. The undoped ones are our DFT code's.", "check_against_measurements": "This method missed its check: for six elements, differences between mean shifts were 0.32 V off, where 0.25 was allowed and predicting no change gives 0.44. That supports a large change's direction, and not its size. The other quantities are unchecked. Measured with Gd alone, in other stacks: about −0.35 V from a cap of unknown dose, though +0.11 V without the gate's silicon overlayer (Caraveo-Frescas et al., Applied Physics Letters, 2012). No measured shift was compared for P.", "limits": "There is no silicon channel, gate metal or fixed charge, and the layer was put at the interface by hand. The potentials have no explicit long-range electrostatics. PET-MAD's energies favour large dipoles more than r²SCAN's do, so it probably exaggerates differences between layers. The slab's free faces can set its gap. The melt's height is fixed by an assumed volume for each oxide, which the added thickness mostly repeats.", "note": "This is one small glass. Its step scatters from glass to glass by 0.6 to 1.2 V, depending on the layer, so only the mean of many is a prediction. A state's shares are of its weight inside VASP's PAW spheres, and another division would give other shares.", "zero_of_the_shifts": "The blank only adds HfO₂ to HfO₂, which should shift nothing, yet its vacuum step lies 0.26 ± 0.05 V from that of the stack with no layer, for an unknown cause. So the zero of these shifts is unsure by about that much, and those from the blank were mostly more negative than the measured ones.", "threshold_shift_of_all_cells_V": {"mean": -0.364, "standard_error": 0.089, "cells": 127, "mean_from_the_stack_with_no_layer": -0.092}, "r2SCAN": {"vacuum_step_hafnia_less_silica_eV": -0.042, "slab_gap_eV": 3.767, "highest_filled_state_shares": {"O": 0.94, "Si": 0.0, "Hf": 0.06, "P": 0.0, "Gd": 0.0}, "lowest_empty_state_shares": {"O": 0.28, "Si": 0.07, "Hf": 0.41, "P": 0.01, "Gd": 0.23}, "threshold_shift_V": -0.985, "largest_force_left_eV_per_angstrom": 0.21, "dopants": {"Gd": {"effective_coordination_number": 5.31, "oxygen_bond_angstrom": 2.285, "share_of_its_oxygens_on_Si": 0.18, "share_of_its_oxygens_on_Hf": 0.65}, "P": {"effective_coordination_number": 3.95, "oxygen_bond_angstrom": 1.537, "share_of_its_oxygens_on_Si": 0.06, "share_of_its_oxygens_on_Hf": 0.75}}, "Si_O_Si_bridges": 46, "oxygens_on_one_Si": 4, "O_O_bonds": 0}, "structure_from_the_learned_potentials": {"cell_angstrom": [10.5, 10.5, 30.0], "elements": "O Si O Si O O O O O O Si O Si O O O O Si O Si O O O Si O O Si O O O O Si Si Si O O Si O Si O O O O O O O Si Si Si O Si O Si Si O Si O O O O Si O Si Si O O O O O O Si O O Hf O O O O O O O Hf O O Hf O O Hf Hf Hf Hf O O O O O Hf O O O O O Hf O Hf Hf Hf O Hf O Hf Hf O O O Hf O Hf Hf O O O O Hf O O O O O O Hf O O Hf O O Hf O O Hf Hf O O O O P P Gd O P O O O Gd O O O O O O O O P O Gd Gd O O", "tags": "100011000101101101011011100110011111000111001110001001111000010000000100112112122211122211122211212112212121122112112112212212222112221121122211111111111111111111111111", "positions_angstrom": [[1.134, 2.952, 10.467], [8.499, 0.38, 6.538], [6.005, 5.307, 8.13], [9.253, 5.872, 7.073], [7.007, 2.073, 12.128], [6.964, 3.758, 10.055], [2.183, 1.842, 8.319], [8.112, 10.235, 7.981], [0.698, 2.908, 6.398], [6.278, 8.976, 9.392], [9.8, 2.844, 7.245], [9.779, 5.933, 10.643], [0.974, 1.752, 9.397], [5.594, 0.103, 7.512], [2.959, 3.66, 12.189], [8.851, 0.622, 10.79], [1.512, 9.627, 7.987], [6.456, 8.494, 10.915], [10.091, 1.973, 8.582], [9.072, 7.237, 9.942], [4.371, 4.018, 9.882], [7.318, 10.379, 5.526], [6.509, 0.999, 9.837], [4.076, 4.531, 11.399], [6.862, 9.812, 11.852], [7.854, 5.862, 6.24], [1.434, 7.113, 6.224], [10.345, 10.056, 12.513], [2.868, 8.254, 9.957], [1.994, 0.681, 5.958], [9.397, 4.352, 7.612], [10.112, 10.106, 10.912], [0.332, 0.675, 13.604], [1.428, 3.178, 12.032], [8.653, 5.528, 15.292], [5.072, 7.977, 11.528], [5.011, 2.874, 6.323], [5.503, 6.865, 6.023], [4.252, 7.87, 6.03], [7.641, 7.375, 10.762], [2.646, 8.114, 12.659], [0.859, 0.361, 10.216], [9.069, 6.907, 8.336], [4.816, 9.271, 5.315], [9.862, 8.633, 10.268], [3.483, 6.012, 11.295], [6.902, 3.646, 11.677], [2.5, 8.381, 8.379], [2.096, 2.129, 6.714], [8.59, 2.023, 6.516], [3.458, 7.639, 11.375], [5.71, 4.23, 5.742], [5.738, 3.947, 9.006], [9.582, 5.227, 12.074], [8.216, 4.383, 12.275], [7.311, 0.765, 11.229], [0.332, 4.302, 12.542], [1.685, 7.072, 7.843], [0.053, 6.23, 6.105], [9.991, 10.393, 6.232], [1.025, 9.971, 6.457], [5.516, 4.336, 12.185], [6.66, 10.376, 8.693], [6.28, 5.552, 6.529], [3.852, 8.416, 7.497], [5.303, 1.534, 5.441], [3.381, 3.003, 6.289], [5.571, 2.79, 7.868], [1.128, 8.597, 5.629], [1.241, 1.82, 12.877], [5.718, 0.02, 5.888], [2.946, 6.941, 5.538], [7.585, 9.833, 16.569], [6.45, 1.051, 20.588], [6.564, 9.262, 22.866], [6.666, 0.021, 18.839], [10.192, 2.564, 19.848], [6.561, 4.015, 22.867], [8.642, 7.285, 17.449], [8.314, 3.689, 24.678], [8.313, 8.941, 24.678], [4.811, 5.13, 23.16], [4.831, 10.441, 16.618], [1.454, 0.31, 20.899], [8.05, 9.002, 18.44], [10.062, 9.264, 22.862], [1.32, 1.247, 24.625], [8.312, 10.378, 23.152], [4.712, 4.069, 19.323], [3.231, 1.372, 20.499], [6.877, 1.174, 17.186], [10.065, 1.289, 22.671], [4.814, 1.247, 24.625], [3.06, 4.016, 22.868], [9.742, 10.101, 18.707], [3.869, 5.071, 17.692], [4.814, 10.377, 23.153], [4.718, 0.059, 21.009], [1.31, 3.687, 24.685], [2.9, 3.117, 19.209], [1.242, 5.319, 20.969], [6.563, 6.54, 22.676], [3.062, 7.793, 24.257], [8.282, 5.128, 20.938], [3.062, 2.54, 24.252], [2.216, 3.696, 17.255], [10.063, 2.543, 24.253], [4.966, 2.524, 20.588], [0.022, 6.295, 17.195], [1.308, 8.94, 24.679], [1.312, 5.128, 23.16], [10.085, 0.741, 20.441], [8.672, 1.874, 17.009], [3.065, 1.293, 22.665], [0.852, 4.736, 16.05], [3.65, 7.066, 17.429], [4.808, 3.687, 24.681], [6.694, 6.306, 20.624], [7.216, 5.804, 17.028], [10.066, 4.012, 22.866], [8.305, 1.25, 24.622], [1.124, 4.963, 18.503], [1.319, 6.5, 24.629], [1.311, 10.38, 23.152], [8.265, 0.128, 21.042], [3.067, 6.543, 22.673], [3.061, 9.268, 22.87], [10.062, 6.539, 22.675], [8.314, 6.499, 24.631], [0.201, 6.962, 19.213], [8.755, 3.831, 19.465], [6.561, 1.29, 22.666], [4.814, 8.937, 24.678], [6.563, 7.791, 24.257], [7.147, 8.001, 19.863], [7.377, 2.495, 19.492], [10.063, 7.795, 24.254], [4.946, 5.332, 20.873], [1.758, 7.198, 16.771], [6.56, 2.542, 24.25], [8.314, 5.129, 23.158], [4.813, 6.497, 24.635], [0.928, 2.248, 16.847], [3.955, 7.843, 15.505], [6.608, 5.156, 18.833], [1.383, 6.048, 19.675], [5.26, 3.221, 16.116], [5.926, 8.733, 15.478], [9.0, 4.657, 17.641], [3.628, 10.118, 17.568], [5.485, 2.835, 17.646], [2.722, 6.705, 19.39], [2.297, 9.966, 16.831], [1.985, 8.272, 14.715], [1.082, 10.244, 14.685], [3.76, 3.207, 15.841], [5.996, 4.56, 15.89], [3.984, 8.829, 18.328], [10.183, 7.496, 15.228], [9.476, 6.501, 13.11], [5.916, 7.281, 17.082], [3.474, 0.729, 18.599], [8.962, 6.86, 14.53], [6.081, 2.111, 15.438], [0.097, 0.346, 16.636], [9.691, 3.334, 15.731], [7.689, 7.67, 14.484], [9.762, 1.449, 14.542]]}, "structure_after_r2SCAN": {"cell_angstrom": [10.5, 10.5, 30.0], "elements": "O Si O Si O O O O O O Si O Si O O O O Si O Si O O O Si O O Si O O O O Si Si Si O O Si O Si O O O O O O O Si Si Si O Si O Si Si O Si O O O O Si O Si Si O O O O O O Si O O Hf O O O O O O O Hf O O Hf O O Hf Hf Hf Hf O O O O O Hf O O O O O Hf O Hf Hf Hf O Hf O Hf Hf O O O Hf O Hf Hf O O O O Hf O O O O O O Hf O O Hf O O Hf O O Hf Hf O O O O P P Gd O P O O O Gd O O O O O O O O P O Gd Gd O O", "tags": "100011000101101101011011100110011111000111001110001001111000010000000100112112122211122211122211212112212121122112112112212212222112221121122211111111111111111111111111", "positions_angstrom": [[1.168, 2.938, 10.465], [8.499, 0.38, 6.538], [6.005, 5.307, 8.13], [9.253, 5.872, 7.073], [7.089, 2.089, 12.115], [6.98, 3.76, 10.036], [2.183, 1.842, 8.319], [8.112, 10.235, 7.981], [0.698, 2.908, 6.398], [6.315, 8.965, 9.378], [9.8, 2.844, 7.245], [9.868, 5.907, 10.619], [0.978, 1.744, 9.399], [5.594, 0.103, 7.512], [3.011, 3.649, 12.194], [8.906, 0.566, 10.831], [1.512, 9.627, 7.987], [6.516, 8.476, 10.896], [10.091, 1.973, 8.582], [9.146, 7.221, 9.948], [4.383, 3.993, 9.889], [7.318, 10.379, 5.526], [6.557, 0.996, 9.842], [4.12, 4.525, 11.408], [6.887, 9.798, 11.838], [7.854, 5.862, 6.24], [1.434, 7.113, 6.224], [10.466, 10.016, 12.544], [2.895, 8.242, 9.948], [1.994, 0.681, 5.958], [9.397, 4.352, 7.612], [10.187, 10.072, 10.953], [0.547, 0.583, 13.641], [1.496, 3.13, 12.028], [9.074, 5.477, 15.279], [5.145, 7.901, 11.453], [5.011, 2.874, 6.323], [5.503, 6.865, 6.023], [4.252, 7.87, 6.03], [7.722, 7.38, 10.764], [2.796, 8.126, 12.662], [0.895, 0.354, 10.214], [9.069, 6.907, 8.336], [4.816, 9.271, 5.315], [9.95, 8.611, 10.27], [3.505, 5.994, 11.278], [6.967, 3.664, 11.664], [2.5, 8.381, 8.379], [2.096, 2.129, 6.714], [8.59, 2.023, 6.516], [3.524, 7.62, 11.349], [5.71, 4.23, 5.742], [5.738, 3.947, 9.006], [9.685, 5.215, 12.066], [8.275, 4.439, 12.227], [7.362, 0.756, 11.236], [0.379, 4.22, 12.558], [1.685, 7.072, 7.843], [0.053, 6.23, 6.105], [9.991, 10.393, 6.232], [1.025, 9.971, 6.457], [5.571, 4.344, 12.171], [6.66, 10.376, 8.693], [6.28, 5.552, 6.529], [3.852, 8.416, 7.497], [5.303, 1.534, 5.441], [3.381, 3.003, 6.289], [5.571, 2.79, 7.868], [1.128, 8.597, 5.629], [1.37, 1.761, 12.853], [5.718, 0.02, 5.888], [2.946, 6.941, 5.538], [8.208, 9.859, 16.694], [6.986, 0.902, 20.632], [7.152, 9.094, 22.883], [7.174, -0.158, 18.913], [10.657, 2.431, 19.873], [7.15, 3.847, 22.884], [9.206, 7.241, 17.468], [8.902, 3.521, 24.695], [8.902, 8.772, 24.696], [5.4, 4.961, 23.178], [5.341, 10.435, 16.71], [2.024, 0.208, 20.94], [8.614, 8.912, 18.536], [10.651, 9.095, 22.879], [1.908, 1.078, 24.642], [8.9, 10.21, 23.169], [5.202, 3.979, 19.356], [3.787, 1.259, 20.542], [7.454, 1.162, 17.382], [10.654, 1.12, 22.688], [5.402, 1.078, 24.642], [3.648, 3.848, 22.885], [10.299, 10.003, 18.778], [4.392, 4.991, 17.706], [5.402, 10.208, 23.17], [5.27, -0.064, 21.033], [1.899, 3.518, 24.703], [3.421, 3.032, 19.24], [1.84, 5.184, 21.004], [7.151, 6.371, 22.693], [3.65, 7.624, 24.274], [8.838, 4.858, 20.919], [3.65, 2.372, 24.27], [2.752, 3.622, 17.267], [10.651, 2.374, 24.27], [5.525, 2.397, 20.569], [0.576, 6.24, 17.283], [1.896, 8.772, 24.697], [1.901, 4.959, 23.177], [10.65, 0.626, 20.511], [9.234, 1.951, 17.191], [3.653, 1.125, 22.682], [1.404, 4.71, 16.096], [4.184, 6.992, 17.468], [5.397, 3.519, 24.698], [7.306, 6.108, 20.653], [7.756, 5.764, 17.079], [10.654, 3.844, 22.884], [8.894, 1.082, 24.64], [1.674, 4.871, 18.536], [1.907, 6.331, 24.646], [1.9, 10.211, 23.169], [8.829, -0.001, 21.064], [3.656, 6.374, 22.69], [3.649, 9.099, 22.888], [10.65, 6.37, 22.693], [8.903, 6.33, 24.648], [0.778, 6.861, 19.29], [9.228, 3.636, 19.362], [7.149, 1.121, 22.684], [5.402, 8.768, 24.696], [7.152, 7.622, 24.274], [7.783, 7.8, 19.916], [7.848, 2.268, 19.394], [10.651, 7.627, 24.272], [5.544, 5.192, 20.911], [2.284, 7.17, 16.855], [7.149, 2.373, 24.268], [8.903, 4.96, 23.175], [5.401, 6.328, 24.652], [1.449, 2.212, 16.802], [4.485, 7.791, 15.56], [7.176, 5.003, 18.84], [1.954, 5.928, 19.726], [5.816, 3.14, 16.189], [6.458, 8.763, 15.585], [9.554, 4.644, 17.648], [4.101, 10.073, 17.583], [5.965, 2.756, 17.72], [3.291, 6.584, 19.425], [2.82, 9.942, 16.756], [2.462, 8.268, 14.812], [1.407, 10.185, 14.66], [4.328, 3.128, 15.861], [6.552, 4.481, 15.984], [4.433, 8.774, 18.325], [10.714, 7.343, 15.203], [9.736, 6.488, 13.088], [6.452, 7.234, 17.164], [3.89, 0.644, 18.637], [9.423, 6.817, 14.568], [6.684, 2.034, 15.57], [0.518, 0.312, 16.689], [10.196, 3.326, 15.736], [8.217, 7.714, 14.616], [10.045, 1.345, 14.652]]}, "run_times": ["melt and quench of 2 cells with the learned potential PET-MAD, 64 runs (168 atoms): 2,026 to 5,715 s each on 4 vCPUs (AMD EPYC, Intel Xeon).", "r²SCAN relaxation in VASP, 127 runs (168 atoms): 1,042 to 12,945 s each on 16 vCPUs (AMD EPYC, Intel Xeon).", "HSE06 single point in VASP, 4 runs (168 atoms): 2,112 to 3,821 s each on 16 vCPUs (AMD EPYC)."]}